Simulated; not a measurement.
{"formula": "Y2Au3Al4Ge", "space_group": "P-4m2", "property": "plasma frequency and Fermi velocity", "method": {"name": "r²SCAN", "program": "The DFT code and BoltzTraP2 26.3.1", "known_error": "In our tests on 28 metals, its plasma frequencies missed the measured ones by 13% in the median and were mostly too high, most of all in the magnets Fe and FeSn, at 1.7 and 2.6 times the measured."}, "notes": ["BoltzTraP2 interpolated the bands from 252 irreducible k-points. The sums over the Fermi surface are at 300 K, without spin–orbit coupling. The plasma frequency is Drude's, unscreened. All electrons are taken to have one mean free path λ, which isn't calculated. Correlations that make electrons heavier are left out."], "structure": {"cell": {"a": 4.282, "c": 10.569}, "sites": [["Y", "2g", 0, 0.5, 0.2492], ["Au", "1a", 0, 0, 0], ["Au", "2g", 0, 0.5, 0.6342], ["Al", "1c", 0.5, 0.5, 0.5], ["Al", "1d", 0, 0, 0.5], ["Al", "2g", 0, 0.5, 0.8636], ["Ge", "1b", 0.5, 0.5, 0]], "relaxed_in": "r²SCAN", "starting_structure": "a calculated one from the Alexandria database"}, "values": {"plasma_frequency_eV": 4.73, "rms_fermi_velocity_1e5_m_per_s": 7.17, "resistivity_times_mean_free_path_1e-16_ohm_m2": 16.8, "lowest_plasma_frequency_eV": 3.18, "highest_plasma_frequency_eV": 5.34, "resistivity_times_mean_free_path_along_best_axis_1e-16_ohm_m2": 13.5, "resistivity_times_mean_free_path_along_worst_axis_1e-16_ohm_m2": 32.2}, "ground_state": {"method": "r²SCAN", "program": "dft", "energy_above_hull_meV_per_atom": 34, "magnetic_order": "none"}, "notes_on_the_results": {"notes": ["The plasma frequency is 5.34 eV in the ab plane and 3.18 along c, with a root mean square of 4.73. On their own k-mesh, these sums have 0.32 states per eV and atom at the Fermi level.", "The resistivity times λ is 13.5 × 10⁻¹⁶ Ω m² in the ab plane and 32.2 along c, with a harmonic mean of 16.8."]}, "run_times": {"this_property": ["r²SCAN single point with band energies (10 atoms, 256 k-points, bands at 50 k-points): 21 s on 4 vCPUs (AMD EPYC).", "r²SCAN single point with band energies, 4 runs (10 atoms, 256 k-points): from 12 s (bands at 115 k-points) to 18 s (bands at 320 k-points) on 16 vCPUs (AMD EPYC), summing to 59 s.", "BoltzTraP2, band interpolation and Boltzmann transport, 3 runs (10 atoms): from 5 s (4 bands, 50 irreducible k-points) to 6 s (5 bands, 252 irreducible k-points) on 4 vCPUs (Intel Xeon), summing to 17 s.", "Together these used 18 vCPU-minutes."]}}